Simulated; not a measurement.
{"formula": "Ag2HPO4", "space_group": "P3_112", "property": "infrared spectrum", "method": {"name": "r²SCAN, from the harmonic vibrations at Γ and the Born charges", "program": "dft", "known_error": "In our tests of r²SCAN on 200 measured infrared and Raman lines of 41 crystals, half of the frequencies were within 1.6% and nine in ten within 7%, soft ones worst, but no intensity was compared with a measurement."}, "notes": ["By symmetry, the optical modes are 10A1, seen in Raman spectra alone; 13A2, seen in infrared spectra alone; and 23E, seen in both Raman and infrared spectra.", "Only a few kinds of bond are examined in naming a mode's motion, so it may also stretch others.", "The lines are at their harmonic, transverse frequencies, and a negative one is imaginary. Stability away from Γ wasn't calculated. Intensities are areas, averaged over directions and for a mole of the formula as it's written. A relative one has the largest as 100, and is null where symmetry forbids the line. Brackets give the direction of the field that is absorbed. Only the main shares of the kinetic energy are given.", "The remaining notes are on the crystal's structure and ground state.", "r²SCAN puts Cu's and Ag's filled d levels too high, so such a compound's gap is typically 0.8 to 1.5 eV too narrow, and can close."], "caution": "Some of these results are doubtful; see the notes after them.", "structure": {"cell": {"a": 6.319, "c": 8.628}, "sites": [["Ag", "3a", 0.0695, 0.9305, "1/3"], ["Ag", "3a", 0.8003, 0.1997, "1/3"], ["H", "3b", 0.352, 0.648, "5/6"], ["P", "3a", 0.4923, 0.5077, "1/3"], ["O", "6c", 0.1778, 0.4687, 0.8819], ["O", "6c", 0.4065, 0.1466, 0.7466]], "relaxed_in": "r²SCAN", "starting_structure": "a measured one from the Crystallography Open Database"}, "values": {"infrared_active_lines": 36, "strongest_line_cm-1": null, "as_calculated_for_the_unstable_structure": {"strongest_line_cm-1": null, "its_intensity_km_per_mol": null, "total_intensity_km_per_mol": 12174, "highest_polar_longitudinal_frequency_cm-1": 1377, "lines": [{"frequency_cm-1": -644, "symmetry": "A2 (∥ c)", "relative_intensity": 100, "raman_active": false, "kinetic_energy": "H 68%, P 23%", "motion": "stretches O–H antisymmetrically"}, {"frequency_cm-1": -113, "symmetry": "E (⊥ c)", "relative_intensity": 50, "raman_active": true, "kinetic_energy": "Ag 42%, O 32%"}, {"frequency_cm-1": 33, "symmetry": "A2 (∥ c)", "relative_intensity": 0, "raman_active": false, "kinetic_energy": "Ag 86%"}, {"frequency_cm-1": 42, "symmetry": "E (⊥ c)", "relative_intensity": 0, "raman_active": true, "kinetic_energy": "Ag 98%"}, {"frequency_cm-1": 44, "symmetry": "A2 (∥ c)", "relative_intensity": 0, "raman_active": false, "kinetic_energy": "Ag 66%, O 28%"}, {"frequency_cm-1": 54, "symmetry": "A1", "relative_intensity": null, "raman_active": true, "kinetic_energy": "Ag 99%"}, {"frequency_cm-1": 57, "symmetry": "A2 (∥ c)", "relative_intensity": 0, "raman_active": false, "kinetic_energy": "Ag 89%"}, {"frequency_cm-1": 61, "symmetry": "E (⊥ c)", "relative_intensity": 0, "raman_active": true, "kinetic_energy": "Ag 78%, O 17%"}, {"frequency_cm-1": 68, "symmetry": "E (⊥ c)", "relative_intensity": 1, "raman_active": true, "kinetic_energy": "Ag 89%"}, {"frequency_cm-1": 87, "symmetry": "A2 (∥ c)", "relative_intensity": 0, "raman_active": false, "kinetic_energy": "O 80%"}, {"frequency_cm-1": 87, "symmetry": "E (⊥ c)", "relative_intensity": 1, "raman_active": true, "kinetic_energy": "Ag 71%, O 24%"}, {"frequency_cm-1": 87, "symmetry": "A1", "relative_intensity": null, "raman_active": true, "kinetic_energy": "Ag 97%"}, {"frequency_cm-1": 93, "symmetry": "E (⊥ c)", "relative_intensity": 2, "raman_active": true, "kinetic_energy": "O 59%, Ag 27%"}, {"frequency_cm-1": 95, "symmetry": "E (⊥ c)", "relative_intensity": 1, "raman_active": true, "kinetic_energy": "O 59%, Ag 36%"}, {"frequency_cm-1": 129, "symmetry": "A1", "relative_intensity": null, "raman_active": true, "kinetic_energy": "O 79%, P 16%"}, {"frequency_cm-1": 149, "symmetry": "A2 (∥ c)", "relative_intensity": 1, "raman_active": false, "kinetic_energy": "O 87%", "motion": "shifts HO₂ groups"}, {"frequency_cm-1": 164, "symmetry": "E (⊥ c)", "relative_intensity": 3, "raman_active": true, "kinetic_energy": "O 62%, P 19%, Ag 18%"}, {"frequency_cm-1": 223, "symmetry": "E (⊥ c)", "relative_intensity": 5, "raman_active": true, "kinetic_energy": "O 60%, Ag 29%"}, {"frequency_cm-1": 251, "symmetry": "A2 (∥ c)", "relative_intensity": 2, "raman_active": false, "kinetic_energy": "O 48%, Ag 41%"}, {"frequency_cm-1": 252, "symmetry": "E (⊥ c)", "relative_intensity": 20, "raman_active": true, "kinetic_energy": "O 47%, Ag 32%, P 19%"}, {"frequency_cm-1": 273, "symmetry": "A2 (∥ c)", "relative_intensity": 4, "raman_active": false, "kinetic_energy": "O 55%, Ag 29%, P 17%"}, {"frequency_cm-1": 304, "symmetry": "E (⊥ c)", "relative_intensity": 53, "raman_active": true, "kinetic_energy": "O 67%, H 23%"}, {"frequency_cm-1": 314, "symmetry": "A1", "relative_intensity": null, "raman_active": true, "kinetic_energy": "O 92%"}, {"frequency_cm-1": 341, "symmetry": "E (⊥ c)", "relative_intensity": 12, "raman_active": true, "kinetic_energy": "O 78%"}, {"frequency_cm-1": 384, "symmetry": "A1", "relative_intensity": null, "raman_active": true, "kinetic_energy": "O 95%"}, {"frequency_cm-1": 414, "symmetry": "E (⊥ c)", "relative_intensity": 0, "raman_active": true, "kinetic_energy": "O 85%"}, {"frequency_cm-1": 503, "symmetry": "E (⊥ c)", "relative_intensity": 18, "raman_active": true, "kinetic_energy": "O 84%"}, {"frequency_cm-1": 515, "symmetry": "A1", "relative_intensity": null, "raman_active": true, "kinetic_energy": "O 71%, P 28%"}, {"frequency_cm-1": 517, "symmetry": "A2 (∥ c)", "relative_intensity": 3, "raman_active": false, "kinetic_energy": "O 71%, P 27%"}, {"frequency_cm-1": 535, "symmetry": "E (⊥ c)", "relative_intensity": 0, "raman_active": true, "kinetic_energy": "O 82%"}, {"frequency_cm-1": 554, "symmetry": "E (⊥ c)", "relative_intensity": 8, "raman_active": true, "kinetic_energy": "O 76%"}, {"frequency_cm-1": 622, "symmetry": "A1", "relative_intensity": null, "raman_active": true, "kinetic_energy": "O 96%"}, {"frequency_cm-1": 634, "symmetry": "A2 (∥ c)", "relative_intensity": 5, "raman_active": false, "kinetic_energy": "O 90%"}, {"frequency_cm-1": 708, "symmetry": "E (⊥ c)", "relative_intensity": 50, "raman_active": true, "kinetic_energy": "O 77%, P 16%"}, {"frequency_cm-1": 921, "symmetry": "E (⊥ c)", "relative_intensity": 0, "raman_active": true, "kinetic_energy": "O 94%", "motion": "stretches P–O"}, {"frequency_cm-1": 958, "symmetry": "A1", "relative_intensity": null, "raman_active": true, "kinetic_energy": "O 97%", "motion": "stretches P–O"}, {"frequency_cm-1": 1008, "symmetry": "A2 (∥ c)", "relative_intensity": 12, "raman_active": false, "kinetic_energy": "O 59%, P 41%", "motion": "stretches P–O"}, {"frequency_cm-1": 1022, "symmetry": "E (⊥ c)", "relative_intensity": 35, "raman_active": true, "kinetic_energy": "O 57%, P 43%", "motion": "stretches P–O"}, {"frequency_cm-1": 1037, "symmetry": "A1", "relative_intensity": null, "raman_active": true, "kinetic_energy": "O 64%, P 36%", "motion": "stretches P–O"}, {"frequency_cm-1": 1055, "symmetry": "E (⊥ c)", "relative_intensity": 17, "raman_active": true, "kinetic_energy": "O 64%, P 35%", "motion": "stretches P–O"}, {"frequency_cm-1": 1150, "symmetry": "A2 (∥ c)", "relative_intensity": 0, "raman_active": false, "kinetic_energy": "P 40%, H 32%, O 28%", "motion": "stretches P–O"}, {"frequency_cm-1": 1170, "symmetry": "E (⊥ c)", "relative_intensity": 54, "raman_active": true, "kinetic_energy": "H 35%, O 35%, P 29%", "motion": "stretches P–O"}, {"frequency_cm-1": 1248, "symmetry": "A2 (∥ c)", "relative_intensity": 3, "raman_active": false, "kinetic_energy": "H 92%", "motion": "bends HO₂ groups"}, {"frequency_cm-1": 1296, "symmetry": "E (⊥ c)", "relative_intensity": 0, "raman_active": true, "kinetic_energy": "H 95%", "motion": "bends HO₂ groups"}, {"frequency_cm-1": 1349, "symmetry": "A1", "relative_intensity": null, "raman_active": true, "kinetic_energy": "H 96%", "motion": "bends HO₂ groups"}, {"frequency_cm-1": 1354, "symmetry": "E (⊥ c)", "relative_intensity": 16, "raman_active": true, "kinetic_energy": "H 94%", "motion": "bends HO₂ groups"}]}}, "ground_state": {"method": "r²SCAN", "program": "dft", "energy_above_hull_meV_per_atom": 4, "magnetic_order": "none"}, "notes_on_the_results": {"notes": ["The mode at 644i cm⁻¹ would give the strongest line if its frequency were real. No line or strength counts as a value, since the structure is unstable.", "The Born charges, as means over directions and each element's atoms, are 1.30 for Ag, 1.15 for H, 3.51 for P and −1.81 for O. A line's dipole needn't follow from the mean Born charges, since their principal values run from 1.09 to 1.66 for Ag, from 0.29 to 2.86 for H and from −2.73 to −1.06 for O.", "An imaginary frequency means that in r²SCAN the crystal would distort along that vibration. Moving the atoms along the vibration at 644i cm⁻¹ would lower the space group to P3_1.", "A proton lies in a short hydrogen bond, which harmonic vibrations describe poorly."]}, "run_times": {"this_property": ["r²SCAN DFPT Γ-point phonons, permittivity and Born charges with their ground state (24 atoms, 81 k-points, further k-points of its own for the field's response): 2.0 min on 16 vCPUs (AMD EPYC)."]}}